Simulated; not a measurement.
{"formula": "Sb2Te3", "space_group": "R-3m", "property": "relaxed structure and ground state", "method": {"name": "PBEsol", "program": "dft", "in_general": "The crystal is relaxed with density functional theory in a plane-wave PAW code, using PBEsol, a GGA functional, with spin. DFT starts from a learned potential's guess (PET-MAD or PET-OMat) where that lies near the starting structure, and from the starting structure too where the guess goes far. A few collinear magnetic orders are tried wherever a moment survives, and the relaxation keeps the starting symmetry unless such an order lowers it. All this is at 0 K, for perfectly ordered crystals, without zero-point energy, spin–orbit coupling, a Hubbard U or long-range dispersion forces."}, "structure": {"cell": {"a": 4.269, "c": 29.93}, "sites": [["Sb", "6c", 0, 0, 0.3987], ["Te", "3a", 0, 0, 0], ["Te", "6c", 0, 0, 0.211]], "relaxed_in": "PBEsol", "starting_structure": "a measured one from the Crystallography Open Database", "before_relaxation": {"space_group": "R-3m", "cell": {"a": 4.264, "c": 30.458}, "sites": [["Sb", "6c", 0, 0, 0.3988], ["Te", "3a", 0, 0, 0], ["Te", "6c", 0, 0, 0.2128]]}}, "values": {"volume_Å3_per_atom": 31.5, "density_g_per_cm3": 6.6, "formation_energy_eV_per_atom": -0.121, "band_gap_eV": 0.0, "magnetic_order": "none"}, "measured": ["Measured at 302 K: a = 4.264 Å and c = 30.458 Å (Anderson and Krause, Acta Crystallographica B, 1974; COD 9007590). The relaxed volume is 1.5% smaller. In the measured cell, the relaxed fractional coordinates put every atom within 0.06 Å of its measured place."], "notes_on_the_results": {"notes": ["Relaxed Sb₂Te₃: space group R-3m, 5 atoms in the primitive cell, 31.50 Å³ per atom, 6.60 g/cm³", "Neighbours: Sb has 6 Te (3 at 3.00 and 3 at 3.15 Å) [SbTe₆ octahedron, angles 85 to 92°]. Te1 has 6 Sb at 3.15 Å. Te2 has 3 Sb at 3.00 Å.", "The strongest bonds, judged by their lengths, form layers, and the shortest contact between those is Te–Te at 3.62 Å.", "DFT ends in this structure both from the starting structure and from a learned potential's guess.", "Formation energy: −0.121 eV per atom, from rhombohedral Sb (space group R-3m) and trigonal Te (space group P3_121).", "Magnetism: no moments survive from a start with parallel spins.", "Band gap (PBEsol): none, or under 0.05 eV, as the valence and conduction bands touch or nearly do. They are at most 0.01 eV apart, and the search goes no further. The density of states at the Fermi level, averaged over about 0.1 eV, is under 0.02 per eV per atom."]}, "run_times": {"this_calculation": ["PBEsol single point, 4 runs (5 atoms): from 3 s (100 k-points, light settings) to 10 s (64 k-points, spin-polarised) on 4 vCPUs (Intel Xeon), summing to 27 s.", "PBEsol relaxation, 5 runs (5 atoms): from 17 s (100 k-points, 4 steps) to 38 s (121 k-points, 8 steps) on 4 vCPUs (Intel Xeon), summing to 1.9 min.", "PBEsol single point with band energies, 6 runs (5 atoms, 200 k-points): from 4 s (bands at 33 k-points) to 21 s (bands at 88 k-points) on 4 vCPUs (Intel Xeon), summing to 59 s.", "PBEsol single point with band energies (5 atoms, 200 k-points, bands at 541 k-points): 11 s on 16 vCPUs (Intel Xeon).", "Together these used 16 vCPU-minutes."]}}